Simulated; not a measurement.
{"material": "amorphous Zn₇₄W₂₀In₆ oxide", "nominal_atomic_percent": {"In": 2.47, "O": 58.85, "W": 8.23, "Zn": 30.45}, "how_its_cells_were_made": "The learned potential PET-MAD-S 1.6 cooled 6 melts of about 98 atoms (starting temperature 2300 to 4400 K) at 51 to 96 K/ps, with its pressure corrected to DFT's, to 45% of their starting temperature, and then to 300 K in a few ps. VASP, in r²SCAN+rVV10 without spin, then relaxed each glass's atoms and volume at 0 K. Springs kept the hot anions from pairing. So fast a quench leaves more disorder than a real glass has, and the composition may really crystallise or unmix.", "cell": "Number 3 of 6. One cell's values scatter about the glass's.", "atoms_in_the_cell": {"In": 4, "O": 60, "W": 8, "Zn": 30}, "structure": {"method": "A learned potential's quench, last relaxed in r²SCAN+rVV10 by our DFT code.", "cubic_cell_side_angstrom": 10.977, "positions_angstrom": {"In": [[1.42, 7.1, 10.43], [1.49, 0.6, 4.82], [1.81, 1.74, 7.79], [8.01, 10.38, 9.38]], "O": [[2.77, 4.07, 3.3], [7.34, 5.5, 10.4], [6.7, 5.33, 5.49], [4.18, 1.5, 10.3], [0.67, 8.75, 9.32], [9.26, 6.06, 4.61], [3.3, 1.06, 3.99], [1.08, 6.57, 4.0], [10.48, 10.47, 0.87], [3.87, 1.48, 7.44], [6.01, 9.93, 9.26], [3.71, 9.59, 8.59], [1.93, 3.11, 9.52], [1.66, 5.34, 0.54], [5.18, 7.5, 10.39], [0.45, 5.32, 6.28], [8.56, 6.62, 8.18], [9.6, 3.4, 5.28], [1.94, 7.81, 6.63], [2.43, 0.24, 1.11], [2.82, 8.77, 10.92], [5.0, 2.98, 5.51], [6.13, 7.03, 2.51], [2.55, 2.91, 1.09], [8.98, 6.57, 1.69], [1.55, 2.48, 5.9], [9.12, 10.94, 5.28], [9.63, 4.28, 10.95], [4.76, 4.64, 0.73], [8.98, 9.14, 2.71], [9.55, 1.23, 9.71], [9.03, 9.47, 7.9], [7.47, 1.91, 4.44], [1.56, 0.52, 9.55], [5.33, 1.81, 2.05], [10.42, 8.48, 5.48], [5.57, 7.21, 7.25], [4.83, 4.46, 8.89], [8.91, 2.07, 1.97], [7.93, 0.13, 0.41], [0.25, 2.07, 0.6], [7.26, 8.0, 5.1], [10.91, 4.36, 3.02], [7.02, 2.43, 10.57], [1.09, 10.81, 6.81], [3.24, 7.2, 2.19], [0.34, 8.0, 1.16], [3.36, 4.86, 6.48], [7.23, 0.95, 7.88], [10.57, 6.2, 9.58], [1.78, 9.42, 4.22], [4.73, 9.57, 3.16], [8.81, 8.54, 10.64], [5.01, 10.22, 0.64], [8.79, 3.95, 8.35], [4.28, 7.37, 4.81], [7.39, 4.5, 2.58], [2.74, 6.23, 9.06], [5.65, 10.61, 6.05], [0.22, 1.38, 3.46]], "W": [[10.5, 4.83, 4.82], [9.63, 1.05, 0.56], [2.5, 1.55, 10.83], [4.51, 9.14, 10.24], [9.53, 8.21, 1.29], [1.1, 8.03, 5.05], [8.9, 5.31, 9.49], [4.6, 7.82, 3.11]], "Zn": [[1.91, 9.43, 8.01], [4.06, 0.26, 2.39], [0.53, 3.91, 10.75], [9.41, 1.6, 4.1], [4.89, 5.83, 5.97], [4.19, 3.39, 2.14], [4.74, 6.43, 8.77], [4.56, 1.09, 5.41], [6.83, 3.52, 5.14], [5.23, 0.23, 8.0], [10.2, 10.37, 6.77], [9.21, 4.45, 1.86], [7.4, 0.6, 5.98], [1.98, 5.82, 7.36], [6.06, 0.94, 0.37], [1.2, 2.76, 2.58], [5.85, 3.77, 10.29], [9.89, 8.04, 8.82], [8.64, 9.18, 4.61], [4.48, 3.36, 7.39], [3.23, 4.67, 10.32], [5.65, 8.75, 6.11], [1.97, 5.63, 2.43], [7.48, 6.79, 6.66], [3.02, 3.51, 5.09], [7.04, 2.5, 2.57], [7.42, 6.23, 3.87], [1.16, 9.91, 10.95], [8.02, 2.31, 8.94], [6.4, 5.59, 1.18]]}}, "density": {"method": "The volume that VASP's r²SCAN+rVV10 gave after the learned potential's quench.", "known_error": "It was 4% from the measured density (root mean square) in 45 oxide glasses and dense films.", "g_per_cm3": 6.09}, "thermal_conductivity": {"method": "Calculated by the harmonic theory of Allen and Feldman, in r²SCAN+rVV10 without spin, by our plane-wave PAW DFT code. That relaxed the cell's atoms again at its volume, to 0.003 eV/Å, and found its force constants by perturbation theory, at 500 eV and Γ. They were interpolated to 4×4×4 wavevectors, with the long-ranged forces of the Born charges. A mode's diffusivity sums its couplings to the others by the heat flux, and we gave that sum's delta function a Gaussian's standard deviation of 0.91 meV, which is four spacings of the lower half of the modes. The modes have Bose–Einstein statistics, and the structure is frozen at every temperature. Anharmonicity, the long free paths of sound waves, any electrons' heat and a film's interfaces are left out.", "known_error": "It usually reads low, and it failed its check on films. For about 55 bulk oxide glasses at room temperature, it gave a median 0.8 of the measured value, and 0.65 to 1.1 for eight in ten. About a quarter of those were measured as diffusivities, which we multiplied by our own heat capacities. For 19 oxide and nitride films the median was 0.8 too, but that range was 0.5 to 1.6, and it predicted the changes between one laboratory's films no better than assuming none. In–Zn and In–Ga–Zn oxides read 0.45 to 0.75, and no oxide of Hf or Zr could be checked. Other temperatures are nearly unchecked, and the cold values can be much lower still, as Si₃N₄'s was at 100 K.", "at_300_k_w_per_m_k": 0.622, "along_x_y_and_z_at_300_k_w_per_m_k": [0.612, 0.665, 0.59], "by_temperature_w_per_m_k": {"100 K": 0.388, "150 K": 0.488, "200 K": 0.551, "250 K": 0.593, "300 K": 0.622, "400 K": 0.658, "500 K": 0.678, "600 K": 0.689}}, "dielectric_response": {"method": "Perturbation theory in r²SCAN+rVV10 by our DFT code, on a shifted 2×2×2 mesh, with the ions' part from the harmonic modes at Γ. One soft mode can dominate that part in a cell.", "known_error": "These weren't themselves checked against measurements. In 356 oxide cells both constants were a median 2% above those of a method in VASP, whose static constant erred by about 25% against measured oxides. That one was 1.6 to 1.8 times too high for five of nine films with much La or Zr, and only 0.4 to 0.6 of the four highest measured constants, those of Nb₂O₅, SrTa₂O₆, LaLuO₃ and a bismuth borate.", "electronic_dielectric_constant": 3.99, "static_dielectric_constant": 13.9, "mean_born_charges_e": {"In": 3.26, "O": -1.96, "W": 4.88, "Zn": 2.19}}, "run_times": ["r²SCAN+rVV10 relaxation, perturbation theory with a field and Allen–Feldman sums in our DFT code (102 atoms): 656 s on 16 vCPUs (AMD EPYC)."]}